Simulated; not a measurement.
{"material": "amorphous SiO₂/largely crystalline HfO₂ with an oxide layer of 75% Tc and 25% Zr", "family": "dipole layers between amorphous silica and largely crystalline hafnia", "design": {"dopant": "Tc", "codopant": "Zr", "share": 25}, "added_cations_1e14_per_cm2": {"Tc": 5.44, "Zr": 1.81}, "method": "Learned potentials made this structure. NEP89 quenched the two films, and PET-MAD relaxed them, and then, with every mass set to 25 u, melted the middle of the stack at 5000 K, held it at 3200 K for 4.5 ps, cooled it to 1400 K in 9 ps and then to 100 K, and relaxed it. r²SCAN at 500 eV (PAW, Γ point, dipole correction) then relaxed it for up to 12 steps, towards 0.12 eV/Å. Atoms tagged 0 stayed where the potentials put them, and those tagged 2 moved as one body. The undoped stacks' and crystalline oxides' values were calculated beforehand in the DFT code, with the same PAW files. A threshold shift is the vacuum step of a blank, which is the same stack with a layer of HfO₂, less this stack's. In trials with Tc alone, no chain of bonds joined the silica to the hafnia in 8 of 11 cells. The shift of such a cell is that of two separate faces with the oxide between them, and not of a bonded gate stack.", "check_against_measurements": "This method missed its check: for six elements, differences between mean shifts were 0.32 V off, where 0.25 was allowed and predicting no change gives 0.44. That supports a large change's direction, and not its size. The other quantities are unchecked. No measured shift was compared for Tc. No measured shift was compared for Zr.", "limits": "There is no silicon channel, gate metal or fixed charge, and the layer was put at the interface by hand. The potentials have no explicit long-range electrostatics. PET-MAD's energies favour large dipoles more than r²SCAN's do, so it probably exaggerates differences between layers. The slab's free faces can set its gap. The melt's height is fixed by an assumed volume for each oxide, which the added thickness mostly repeats.", "note": "This is one small glass. Its step scatters from glass to glass by 0.6 to 1.2 V, depending on the layer, so only the mean of many is a prediction. A state's shares are as the DFT code divides it among the atoms, and another division would give other shares.", "zero_of_the_shifts": "The blank only adds HfO₂ to HfO₂, which should shift nothing, yet its vacuum step lies 0.26 ± 0.05 V from that of the stack with no layer, for an unknown cause. So the zero of these shifts is unsure by about that much, and those from the blank were mostly more negative than the measured ones. This layer's mean shift is negative from the blank and positive from the stack with no layer, so the calculation doesn't show which way it moves a threshold.", "left_out_of_the_mean_because": "the gap was under 0.2 eV", "r2SCAN": {"vacuum_step_hafnia_less_silica_eV": -3.089, "slab_gap_eV": 0.015, "highest_filled_state_shares": {"O": 0.95, "Si": 0.03, "Hf": 0.0, "Tc": 0.01, "Zr": 0.01}, "lowest_empty_state_shares": {"O": 0.44, "Si": 0.0, "Hf": 0.03, "Tc": 0.53, "Zr": 0.0}, "threshold_shift_V": 1.298, "largest_force_left_eV_per_angstrom": 0.587, "dopants": {"Tc": {"effective_coordination_number": 3.95, "oxygen_bond_angstrom": 1.74, "share_of_its_oxygens_on_Si": 0.04, "share_of_its_oxygens_on_Hf": 0.41}, "Zr": {"effective_coordination_number": 5.48, "oxygen_bond_angstrom": 2.074, "share_of_its_oxygens_on_Si": 0.5, "share_of_its_oxygens_on_Hf": 0.42}}, "Si_O_Si_bridges": 44, "oxygens_on_one_Si": 8, "O_O_bonds": 0}, "structure_from_the_learned_potentials": {"cell_angstrom": [10.5, 10.5, 32.0], "elements": "O O Si O Si O Si O O O O Si O Si O O Si O O O O O O Si O O O O Si O O O Si Si Si O O Si O O Si O Si O O Si Si O O Si O Si Si O Si Si O O O O O O O O O O O Si O O Si Si Hf O O Hf O Hf Hf O O O O O O Hf O Hf O O O O O Hf Hf O Hf Hf O O Hf Hf O O Hf Hf Hf O O Hf O Hf O O O O O O Hf Hf O O O Hf O Hf O O O O O O O O O O O O Hf O O O Hf Hf O O O O O Tc O O O O O O O O O O O Zr Tc Tc O O O Tc O O O O Tc O Zr O Tc", "tags": "111000110001001010101111110011110111101001001100010100001011100110110101222222112212222211212222122111211211212111222212121211211121111121121121111111111111111111111111111111111", "positions_angstrom": [[7.091, 2.706, 10.583], [3.506, 5.576, 10.114], [0.564, 6.236, 11.045], [10.055, 2.446, 9.188], [4.059, 4.326, 6.238], [10.076, 6.903, 8.03], [3.403, 6.188, 11.61], [8.024, 1.39, 12.616], [9.13, 8.247, 6.151], [6.52, 6.773, 7.993], [8.006, 0.011, 6.083], [4.369, 8.883, 10.794], [5.602, 4.932, 6.172], [1.937, 6.441, 5.93], [1.157, 7.348, 9.982], [5.473, 0.71, 6.82], [6.308, 5.405, 12.118], [7.048, 4.171, 8.225], [7.216, 6.718, 12.423], [9.766, 10.467, 7.936], [8.934, 0.36, 10.379], [5.54, 8.068, 10.052], [3.481, 9.632, 9.665], [2.931, 0.699, 9.672], [4.848, 3.447, 9.506], [9.801, 6.92, 11.806], [3.003, 5.303, 5.392], [2.064, 6.485, 7.555], [8.86, 0.119, 11.981], [6.931, 4.045, 12.809], [2.08, 3.414, 9.597], [4.696, 5.593, 12.457], [3.913, 1.186, 6.664], [8.33, 7.618, 11.623], [6.39, 3.843, 9.667], [4.972, 9.915, 11.892], [10.34, 9.162, 18.112], [9.46, 9.825, 6.446], [6.466, 5.22, 10.514], [7.665, 1.368, 8.278], [1.809, 9.397, 6.187], [8.068, 7.708, 10.005], [6.841, 5.403, 7.169], [6.835, 9.361, 8.196], [8.233, 9.129, 12.207], [0.545, 3.331, 10.172], [6.793, 7.977, 9.052], [0.389, 10.054, 5.662], [3.007, 0.001, 5.955], [0.868, 2.708, 16.262], [3.948, 2.685, 5.946], [3.446, 4.205, 9.272], [1.074, 7.456, 8.391], [0.328, 6.162, 5.625], [9.141, 1.09, 8.952], [9.542, 6.713, 6.503], [2.226, 2.504, 17.162], [3.537, 4.511, 7.719], [5.51, 1.912, 12.702], [3.081, 0.932, 13.046], [0.073, 4.918, 10.218], [3.166, 1.264, 8.11], [1.465, 8.93, 7.75], [0.492, 2.943, 11.732], [3.525, 7.787, 11.619], [2.218, 7.992, 5.425], [10.285, 0.098, 12.718], [6.922, 2.508, 12.205], [8.254, 5.712, 6.39], [1.561, 0.847, 10.481], [6.946, 0.243, 7.326], [4.386, 0.926, 12.109], [9.812, 8.808, 26.171], [2.809, 2.311, 24.602], [8.057, 4.715, 26.597], [8.061, 0.901, 25.082], [9.807, 2.313, 24.599], [4.56, 0.901, 25.085], [1.177, 5.206, 20.805], [6.346, 9.511, 21.076], [2.809, 7.559, 24.586], [1.06, 9.953, 26.603], [8.039, 6.354, 22.848], [8.063, 9.957, 26.603], [9.811, 5.032, 24.783], [6.311, 8.81, 26.175], [6.309, 10.286, 24.793], [1.062, 6.147, 25.065], [6.371, 4.132, 21.106], [7.936, 1.21, 22.845], [4.557, 9.957, 26.608], [9.867, 1.303, 21.163], [9.816, 7.559, 24.583], [2.811, 3.564, 26.184], [6.31, 3.568, 26.179], [8.058, 2.271, 26.554], [2.786, 2.672, 22.52], [9.809, 3.566, 26.181], [9.812, 10.286, 24.787], [10.104, 2.267, 17.199], [4.587, 5.22, 21.287], [6.322, 7.976, 22.524], [4.562, 2.269, 26.559], [0.993, 3.769, 22.35], [9.824, 2.208, 19.152], [1.06, 0.9, 25.081], [9.739, 2.732, 22.534], [1.106, 6.432, 22.882], [1.06, 7.511, 26.541], [9.882, 7.77, 22.451], [1.061, 4.709, 26.599], [2.752, 7.823, 22.463], [4.82, 2.753, 18.819], [4.521, 8.955, 22.694], [6.31, 5.033, 24.777], [8.063, 7.517, 26.536], [6.306, 2.312, 24.598], [2.812, 5.03, 24.785], [4.485, 10.414, 21.21], [8.061, 6.15, 25.063], [4.744, 9.138, 16.646], [4.562, 4.714, 26.599], [8.034, 3.825, 22.824], [2.81, 8.808, 26.173], [2.832, 6.424, 20.949], [8.183, 10.396, 21.236], [1.056, 2.266, 26.556], [4.564, 6.442, 22.925], [9.17, 3.702, 20.689], [4.605, 1.172, 22.908], [6.312, 7.562, 24.584], [9.475, 6.813, 16.933], [7.921, 7.996, 19.06], [5.288, 8.134, 19.087], [8.139, 8.896, 22.753], [5.978, 1.516, 20.724], [4.564, 7.516, 26.536], [8.162, 9.212, 16.474], [6.27, 2.618, 22.499], [2.81, 10.284, 24.79], [3.052, 5.259, 17.449], [4.528, 3.745, 22.772], [4.561, 6.148, 25.064], [1.073, 10.478, 21.272], [7.812, 5.496, 19.499], [2.788, 8.126, 18.323], [0.915, 2.231, 14.75], [2.743, 9.301, 20.975], [6.28, 0.955, 17.516], [6.394, 1.974, 18.821], [1.038, 8.964, 22.766], [3.997, 0.207, 19.024], [5.099, 5.497, 19.182], [7.516, 3.186, 18.413], [6.513, 6.653, 17.212], [2.858, 1.354, 21.029], [9.869, 9.268, 20.939], [0.917, 3.58, 19.452], [2.316, 10.285, 16.754], [1.84, 5.888, 12.046], [9.82, 6.173, 21.114], [1.188, 1.451, 12.793], [6.261, 6.773, 18.86], [8.033, 5.202, 21.225], [1.557, 7.109, 16.189], [0.706, 4.438, 16.33], [3.041, 3.909, 20.724], [1.483, 5.796, 17.214], [0.89, 6.138, 18.838], [6.378, 6.634, 21.03], [8.097, 0.956, 19.435], [1.139, 1.223, 22.962], [8.984, 8.3, 17.615], [4.043, 1.436, 10.618], [2.571, 2.363, 19.101], [1.004, 0.996, 19.331], [3.485, 9.535, 17.688]]}, "structure_after_r2SCAN": {"cell_angstrom": [10.5, 10.5, 32.0], "elements": "O O Si O Si O Si O O O O Si O Si O O Si O O O O O O Si O O O O Si O O O Si Si Si O O Si O O Si O Si O O Si Si O O Si O Si Si O Si Si O O O O O O O O O O O Si O O Si Si Hf O O Hf O Hf Hf O O O O O O Hf O Hf O O O O O Hf Hf O Hf Hf O O Hf Hf O O Hf Hf Hf O O Hf O Hf O O O O O O Hf Hf O O O Hf O Hf O O O O O O O O O O O O Hf O O O Hf Hf O O O O O Tc O O O O O O O O O O O Zr Tc Tc O O O Tc O O O O Tc O Zr O Tc", "tags": "111000110001001010101111110011110111101001001100010100001011100110110101222222112212222211212222122111211211212111222212121211211121111121121121111111111111111111111111111111111", "positions_angstrom": [[7.069, 2.697, 10.577], [3.483, 5.573, 10.122], [0.564, 6.286, 11.063], [10.055, 2.446, 9.188], [4.059, 4.326, 6.238], [10.076, 6.903, 8.03], [3.399, 6.216, 11.606], [7.995, 1.393, 12.626], [9.13, 8.247, 6.151], [6.52, 6.773, 7.993], [8.006, 0.011, 6.083], [4.43, 8.85, 10.761], [5.602, 4.932, 6.172], [1.937, 6.441, 5.93], [1.166, 7.372, 9.987], [5.473, 0.71, 6.82], [6.296, 5.411, 12.114], [7.048, 4.171, 8.225], [7.224, 6.706, 12.424], [9.766, 10.467, 7.936], [8.932, 0.373, 10.387], [5.538, 7.966, 10.046], [3.601, 9.623, 9.604], [2.971, 0.618, 9.592], [4.82, 3.403, 9.533], [9.807, 6.975, 11.83], [3.003, 5.303, 5.392], [2.064, 6.485, 7.555], [8.816, 0.117, 11.979], [6.894, 4.04, 12.812], [2.059, 3.405, 9.553], [4.691, 5.626, 12.454], [3.913, 1.186, 6.664], [8.32, 7.63, 11.625], [6.373, 3.839, 9.656], [5.122, 9.941, 11.742], [9.896, 9.238, 17.398], [9.46, 9.825, 6.446], [6.439, 5.207, 10.514], [7.665, 1.368, 8.278], [1.809, 9.397, 6.187], [8.07, 7.719, 10.01], [6.841, 5.403, 7.169], [6.835, 9.361, 8.196], [8.171, 9.138, 12.214], [0.522, 3.387, 10.125], [6.793, 7.977, 9.052], [0.389, 10.054, 5.662], [3.007, 0.001, 5.955], [0.974, 2.722, 15.727], [3.948, 2.685, 5.946], [3.43, 4.207, 9.27], [1.074, 7.456, 8.391], [0.328, 6.162, 5.625], [9.141, 1.09, 8.952], [9.542, 6.713, 6.503], [2.311, 2.577, 16.656], [3.537, 4.511, 7.719], [5.476, 1.912, 12.667], [3.131, 0.627, 13.018], [0.066, 4.958, 10.258], [3.166, 1.264, 8.11], [1.465, 8.93, 7.75], [0.539, 2.829, 11.628], [3.53, 7.826, 11.614], [2.218, 7.992, 5.425], [10.25, 0.055, 12.709], [6.905, 2.512, 12.195], [8.254, 5.712, 6.39], [1.553, 0.624, 10.355], [6.946, 0.243, 7.326], [4.416, 0.849, 12.113], [9.831, 8.602, 25.545], [2.827, 2.104, 23.976], [8.076, 4.508, 25.972], [8.079, 0.694, 24.457], [9.825, 2.106, 23.974], [4.578, 0.694, 24.46], [1.287, 4.935, 20.092], [6.335, 9.375, 20.484], [2.827, 7.352, 23.96], [1.079, 9.746, 25.977], [7.973, 6.113, 22.064], [8.082, 9.75, 25.978], [9.829, 4.825, 24.157], [6.329, 8.603, 25.549], [6.327, 10.079, 24.168], [1.08, 5.94, 24.44], [6.435, 4.044, 20.554], [7.972, 0.97, 22.213], [4.575, 9.75, 25.983], [9.912, 1.008, 20.526], [9.834, 7.352, 23.957], [2.829, 3.358, 25.558], [6.328, 3.361, 25.553], [8.076, 2.064, 25.929], [2.822, 2.483, 21.917], [9.827, 3.358, 25.556], [9.83, 10.079, 24.162], [10.195, 2.196, 16.582], [4.617, 5.057, 20.647], [6.282, 7.806, 21.884], [4.58, 2.062, 25.933], [1.023, 3.551, 21.717], [9.945, 1.852, 18.467], [1.079, 0.693, 24.456], [9.828, 2.421, 21.923], [1.126, 6.25, 22.282], [1.078, 7.304, 25.916], [9.932, 7.552, 21.814], [1.079, 4.502, 25.974], [2.788, 7.611, 21.848], [4.855, 2.581, 18.201], [4.517, 8.809, 22.118], [6.329, 4.826, 24.152], [8.081, 7.31, 25.911], [6.324, 2.105, 23.973], [2.83, 4.822, 24.16], [4.493, 10.245, 20.61], [8.079, 5.943, 24.438], [4.449, 9.053, 15.868], [4.58, 4.507, 25.974], [8.139, 3.567, 22.213], [2.828, 8.601, 25.548], [2.86, 6.213, 20.352], [8.218, 10.15, 20.606], [1.074, 2.059, 25.93], [4.585, 6.259, 22.327], [9.168, 3.396, 20.04], [4.624, 0.993, 22.297], [6.331, 7.355, 23.959], [9.308, 6.668, 16.565], [7.604, 7.956, 18.482], [4.902, 8.089, 18.273], [8.162, 8.641, 22.096], [5.959, 1.39, 20.112], [4.582, 7.309, 25.911], [7.819, 8.836, 15.703], [6.31, 2.45, 21.882], [2.828, 10.077, 24.164], [3.132, 5.554, 16.384], [4.553, 3.557, 22.136], [4.579, 5.941, 24.439], [1.11, 10.232, 20.626], [7.748, 5.445, 19.038], [2.442, 8.131, 17.55], [1.113, 2.2, 14.269], [2.796, 9.077, 20.349], [6.267, 0.715, 16.936], [6.433, 1.801, 18.181], [1.06, 8.763, 22.136], [3.841, 0.129, 18.304], [4.953, 5.353, 18.521], [7.505, 3.015, 17.696], [6.409, 6.547, 16.643], [2.84, 1.136, 20.464], [9.904, 8.982, 20.283], [0.916, 3.235, 18.935], [2.123, 10.365, 16.038], [1.839, 5.939, 12.067], [9.91, 5.861, 20.512], [1.272, 1.223, 12.485], [5.939, 6.775, 18.228], [8.226, 4.897, 20.568], [1.156, 7.137, 15.504], [0.739, 4.418, 15.693], [3.087, 3.694, 20.07], [1.502, 5.838, 16.47], [1.051, 5.842, 18.185], [5.973, 6.696, 20.279], [8.081, 0.806, 18.851], [1.125, 1.013, 22.348], [8.662, 8.173, 16.982], [3.851, 1.453, 10.699], [2.693, 2.117, 18.5], [1.073, 0.675, 18.662], [3.24, 9.504, 16.937]]}, "run_times": ["melt and quench of 2 cells with the learned potential PET-MAD, 64 runs (177 atoms): 2,389 to 5,946 s each on 4 vCPUs (AMD EPYC, Intel Xeon).", "r²SCAN relaxation, 128 runs (177 atoms): 175 to 1,146 s each on 16 vCPUs (AMD EPYC, Intel Xeon).", "HSE06 single point, 2 runs (177 atoms): 829 to 1,433 s each on 16 vCPUs (AMD EPYC, Intel Xeon)."]}